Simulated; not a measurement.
{"formula": "KBH4", "space_group": "P4_2/nmc", "property": "effective masses", "method": {"name": "r²SCAN without spin–orbit coupling or phonons, as the bare bands' conductivity masses, averaged over each edge's carriers at 300 K", "program": "The DFT code and BoltzTraP2 26.3.1", "known_error": "We have no test on bands as narrow as its holes', whose masses depend strongly on the functional, and whose real carriers often hop as small polarons, while in our tests the electrons' masses of 12 semiconductors were 8% off HSE06's."}, "notes": ["A carrier's mass is the harmonic mean over directions.", "The distance to the next band is the least at one k-point, among the states within 0.1 eV of the edge.", "Coordinates of k are in the reciprocal axes of the conventional cell.", "The remaining notes are on the crystal's structure and ground state.", "The gap in r²SCAN is typically 20 to 30% too narrow, by our tests."], "caution": "Some of these results are doubtful; see the notes after them.", "values": {"electron_mass_mₑ": 0.66, "electron_masses_by_direction_mₑ": {"in the ab plane": 0.68, "along c": 0.62}, "electron_density_of_states_mass_mₑ": 1.8, "effective_density_of_conduction_states_at_300_K_per_cm3": 6.3e+19, "conduction_bottom_at": "M", "distance_to_the_next_conduction_band_eV": 0.0, "hole_mass_mₑ": 3.4, "hole_masses_by_direction_mₑ": {"in the ab plane": 2.5, "along c": 14}, "hole_density_of_states_mass_mₑ": 5.8, "effective_density_of_valence_states_at_300_K_per_cm3": 3.5e+20, "valence_top_at": "Γ", "distance_to_the_next_valence_band_eV": 0.0}, "structure": {"origin_choice": 2, "cell": {"a": 4.676, "c": 6.555}, "sites": [["K", "2a", 0.75, 0.25, 0.75], ["B", "2b", 0.75, 0.25, 0.25], ["H", "8g", 0.25, 0.5362, 0.6423]], "relaxed_in": "r²SCAN", "starting_structure": "a measured one, of the deuterated compound, from the Crystallography Open Database"}, "ground_state": {"method": "r²SCAN", "program": "dft", "energy_above_hull_meV_per_atom": 0, "magnetic_order": "none"}, "notes_on_the_results": {"notes": ["Two bands meet at the conduction bottom.", "Two bands meet at the valence top.", "HSE06 puts the conduction bottom near k = (0, 0, 0.17), so the electrons' masses may differ from these."]}, "run_times": {"this_property": ["r²SCAN single point with band energies, 2 runs (12 atoms, 64 k-points): 7 s (bands at 50 k-points) and 10 s (bands at 97 k-points) on 4 vCPUs (AMD EPYC).", "r²SCAN single point with band energies, 4 runs (12 atoms, 64 k-points): from 5 s (bands at 320 k-points) to 7 s (bands at 247 k-points) on 16 vCPUs (AMD EPYC), summing to 25 s.", "BoltzTraP2, band interpolation and Boltzmann transport (12 atoms, 7 bands, 556 irreducible k-points): 25 s on 4 vCPUs (AMD EPYC).", "Together these used 9.5 vCPU-minutes."]}}